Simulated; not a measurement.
{"formula": "ZrSnO4", "space_group": "C2/c", "property": "infrared spectrum", "method": {"name": "r²SCAN, from the harmonic vibrations at Γ and the Born charges", "program": "dft", "known_error": "In our tests of r²SCAN on 200 measured infrared and Raman lines of 41 crystals, half of the frequencies were within 1.6% and nine in ten within 7%, soft ones worst, but no intensity was compared with a measurement."}, "notes": ["By symmetry, the optical modes are 8Ag + 10Bg, seen in Raman spectra alone; and 7Au + 8Bu, seen in infrared spectra alone.", "Only a few kinds of bond are examined in naming a mode's motion, so it may also stretch others.", "The lines are at their harmonic, transverse frequencies. Stability away from Γ wasn't calculated. Intensities are areas, averaged over directions and for a mole of the formula as it's written. A relative one has the largest as 100, and is null where symmetry forbids the line. Brackets give the direction of the field that is absorbed. Only the main shares of the kinetic energy are given.", "The values leave out spin–orbit coupling.", "The remaining notes are on the crystal's structure and ground state.", "The gap in r²SCAN is typically 20 to 30% too narrow, by our tests."], "caution": "Some of these results are doubtful; see the notes after them.", "structure": {"cell": {"a": 6.844, "b": 10.61, "c": 5.061, "beta": 131.5}, "sites": [["Zr", "4e", 0, 0.1366, 0.25], ["Sn", "4e", 0, 0.5978, 0.25], ["O", "8f", 0.1783, 0.2851, 0.6601], ["O", "8f", 0.2432, 0.031, 0.7441]], "relaxed_in": "r²SCAN", "starting_structure": "a calculated one from the Alexandria database"}, "values": {"infrared_active_lines": 15, "strongest_line_cm-1": 395, "its_intensity_km_per_mol": 880, "total_intensity_km_per_mol": 5852, "highest_polar_longitudinal_frequency_cm-1": 728, "lines": [{"frequency_cm-1": 136, "symmetry": "Ag", "relative_intensity": null, "raman_active": true, "kinetic_energy": "Sn 58%, Zr 28%"}, {"frequency_cm-1": 141, "symmetry": "Bg", "relative_intensity": null, "raman_active": true, "kinetic_energy": "Sn 54%, Zr 41%"}, {"frequency_cm-1": 159, "symmetry": "Bu (⊥ b)", "relative_intensity": 43, "raman_active": false, "kinetic_energy": "O 83%"}, {"frequency_cm-1": 162, "symmetry": "Au (∥ b)", "relative_intensity": 0, "raman_active": false, "kinetic_energy": "Zr 44%, Sn 40%, O 15%"}, {"frequency_cm-1": 165, "symmetry": "Bg", "relative_intensity": null, "raman_active": true, "kinetic_energy": "Sn 49%, Zr 47%"}, {"frequency_cm-1": 181, "symmetry": "Bu (⊥ b)", "relative_intensity": 61, "raman_active": false, "kinetic_energy": "O 69%, Zr 18%"}, {"frequency_cm-1": 206, "symmetry": "Ag", "relative_intensity": null, "raman_active": true, "kinetic_energy": "O 90%"}, {"frequency_cm-1": 231, "symmetry": "Bg", "relative_intensity": null, "raman_active": true, "kinetic_energy": "Zr 71%"}, {"frequency_cm-1": 234, "symmetry": "Bu (⊥ b)", "relative_intensity": 43, "raman_active": false, "kinetic_energy": "Zr 59%, Sn 21%, O 20%", "motion": "stretches Zr–O"}, {"frequency_cm-1": 249, "symmetry": "Au (∥ b)", "relative_intensity": 3, "raman_active": false, "kinetic_energy": "O 97%"}, {"frequency_cm-1": 268, "symmetry": "Au (∥ b)", "relative_intensity": 88, "raman_active": false, "kinetic_energy": "O 79%, Zr 21%"}, {"frequency_cm-1": 269, "symmetry": "Bg", "relative_intensity": null, "raman_active": true, "kinetic_energy": "Sn 64%, Zr 23%"}, {"frequency_cm-1": 272, "symmetry": "Ag", "relative_intensity": null, "raman_active": true, "kinetic_energy": "Zr 57%, O 30%"}, {"frequency_cm-1": 281, "symmetry": "Bu (⊥ b)", "relative_intensity": 10, "raman_active": false, "kinetic_energy": "Sn 43%, Zr 36%, O 21%"}, {"frequency_cm-1": 307, "symmetry": "Ag", "relative_intensity": null, "raman_active": true, "kinetic_energy": "O 94%"}, {"frequency_cm-1": 340, "symmetry": "Ag", "relative_intensity": null, "raman_active": true, "kinetic_energy": "O 82%"}, {"frequency_cm-1": 341, "symmetry": "Bg", "relative_intensity": null, "raman_active": true, "kinetic_energy": "O 86%"}, {"frequency_cm-1": 395, "symmetry": "Au (∥ b)", "relative_intensity": 100, "raman_active": false, "kinetic_energy": "O 89%", "motion": "stretches Zr–O"}, {"frequency_cm-1": 400, "symmetry": "Bg", "relative_intensity": null, "raman_active": true, "kinetic_energy": "O 92%", "motion": "stretches Zr–O"}, {"frequency_cm-1": 405, "symmetry": "Bu (⊥ b)", "relative_intensity": 76, "raman_active": false, "kinetic_energy": "O 93%", "motion": "stretches Zr–O"}, {"frequency_cm-1": 425, "symmetry": "Bu (⊥ b)", "relative_intensity": 76, "raman_active": false, "kinetic_energy": "O 86%", "motion": "stretches Zr–O"}, {"frequency_cm-1": 437, "symmetry": "Bg", "relative_intensity": null, "raman_active": true, "kinetic_energy": "O 94%", "motion": "stretches Sn–O and Zr–O"}, {"frequency_cm-1": 500, "symmetry": "Bg", "relative_intensity": null, "raman_active": true, "kinetic_energy": "O 99%", "motion": "stretches Zr–O"}, {"frequency_cm-1": 502, "symmetry": "Bu (⊥ b)", "relative_intensity": 90, "raman_active": false, "kinetic_energy": "O 88%", "motion": "stretches Sn–O"}, {"frequency_cm-1": 540, "symmetry": "Ag", "relative_intensity": null, "raman_active": true, "kinetic_energy": "O 93%", "motion": "stretches Zr–O"}, {"frequency_cm-1": 590, "symmetry": "Bu (⊥ b)", "relative_intensity": 63, "raman_active": false, "kinetic_energy": "O 92%", "motion": "stretches Sn–O"}, {"frequency_cm-1": 612, "symmetry": "Au (∥ b)", "relative_intensity": 0, "raman_active": false, "kinetic_energy": "O 98%", "motion": "stretches Sn–O and Zr–O"}, {"frequency_cm-1": 618, "symmetry": "Ag", "relative_intensity": null, "raman_active": true, "kinetic_energy": "O 98%", "motion": "stretches Sn–O and Zr–O"}, {"frequency_cm-1": 645, "symmetry": "Au (∥ b)", "relative_intensity": 11, "raman_active": false, "kinetic_energy": "O 99%", "motion": "stretches Zr–O"}, {"frequency_cm-1": 669, "symmetry": "Bg", "relative_intensity": null, "raman_active": true, "kinetic_energy": "O 97%", "motion": "stretches Sn–O"}, {"frequency_cm-1": 673, "symmetry": "Au (∥ b)", "relative_intensity": 1, "raman_active": false, "kinetic_energy": "O 100%", "motion": "stretches Sn–O"}, {"frequency_cm-1": 700, "symmetry": "Bg", "relative_intensity": null, "raman_active": true, "kinetic_energy": "O 96%", "motion": "stretches Sn–O"}, {"frequency_cm-1": 728, "symmetry": "Ag", "relative_intensity": null, "raman_active": true, "kinetic_energy": "O 99%", "motion": "stretches Sn–O and Zr–O"}]}, "ground_state": {"method": "r²SCAN", "program": "dft", "energy_above_hull_meV_per_atom": 67, "magnetic_order": "none"}, "notes_on_the_results": {"notes": ["The second strongest line, at 502 cm⁻¹, is 90% as strong as the strongest, so a small error could make them change places.", "The Born charges, as means over directions and each element's atoms, are 5.32 for Zr, 4.30 for Sn and −2.41 for O. A line's dipole needn't follow from the mean Born charges, since their principal values run from −3.05 to −1.49 for O.", "The remaining notes are on the crystal's structure and ground state.", "Another structure of this formula, one from Alexandria in space group Cmmm, lies 26 meV per atom below the crystal."]}, "run_times": {"this_property": ["r²SCAN DFPT Γ-point phonons, permittivity and Born charges with their ground state (12 atoms, 75 k-points, further k-points of its own for the field's response): 21 s on 16 vCPUs (AMD EPYC)."]}}